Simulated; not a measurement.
{"subject": "A step of wet etching: the Ge–Ge bond of GeH(OH)₂–GeH₃, attacked in water by water, helped by NH₃, with 3 further water molecules", "context": "The cluster is a free molecule that stands for one site of germanium, with no lattice to hold it. The etchant is met in ammonia and the SC-1 clean. Clusters and etchants are crossed systematically, so this needn't be a workable etch, and one step's rate isn't a film's etch rate.", "cluster_smiles": "[OH][GeH:1]([OH])[GeH3:2]", "etchant_smiles": "[OH2:3].N", "numbered_atoms": "1 is the centre, 2 leaves it, and 3 or an atom like it attacks. Protons on N, O, S and halogens are free to move, so the names are of the starting forms.", "total_charge": 0, "method": {"search": "A learned potential (OrbMol-v2), with a correction for the solvent that we fitted to DFT, searched at random for the complexes, intermediates and saddles, with protons passing directly or by way of the other molecules. It kept only paths on which the named etchant breaks the named bond, though a water may bind the centre too, and which leave the cluster's other bonds whole. So an attack by another of the molecules, on another bond or on a capping group may be faster. Most of that search ran on a quicker network that we taught to copy the potential, which then refined the lowest. All structures are closed shells, so no path by way of radicals, or of the solid's own electrons and holes, was searched.", "structures_and_vibrations": "B3LYP-D4 in PySCF, in a C-PCM continuum of water with SMD's radii (but at least 2 Å for metals), then converged the lowest candidates, followed each saddle downhill to both its ends by relaxations in short steps, and gave the vibrations, by differences of its forces. Its basis is def2-SVP on H to F, and def2-TZVP on heavier atoms without the main groups' f functions, with diffuse functions on N, chalcogens and halogens. Every structure, vibration and energy here is from DFT or beyond. ", "energies": "Final energies are single points by PySCF, in the def2-TZVPD basis with density fitting, in SMD's continuum of water at 25 °C, with SMD18's radii for Br and I and at least 2 Å for each metal. Elements past Kr have def2's scalar-relativistic core potentials, and there is no other relativity, no spin–orbit coupling and no counterpoise correction. The second continuum is C-PCM, with 1.2 times the van der Waals radii (1.32 Å for H, and at least 2.4 Å for metals) and no surface tensions. The values in a vacuum are on the same structures. There most ions with two or more negative charges don't bind their last electrons, which only the basis holds in. CCSD(T) is a composite estimate of its basis limit in a vacuum, with ωB97M-V's solvation energy added: Hartree–Fock in quadruple zeta, MP2's correlation extrapolated from triple and quadruple zeta (both by PySCF), and Psi4's DLPNO-CCSD(T) less its local MP2 in triple zeta, with its normal cut-offs, but for a tight one on pairs and looser ones on triples. The bases are jun-cc-pV(n+d)Z for H, B to F and Al to Cl, cc-pwCVnZ for the d block, and aug-cc-pwCVnZ less its highest diffuse shell for the heavier p block, with core potentials from Cu on. The d block's outer cores and the heavier p block's d shells are correlated, and other cores are frozen. On 14 small reactions of ours, the local approximation was 0.014 eV (0.6% of their mean size) from canonical CCSD(T) on average, and at most 0.04 eV (3%), and bound every complex a little too weakly.", "charges_and_bond_orders": "Charges, Wiberg's bond orders (both in intrinsic atomic orbitals) and frontier levels are ωB97M-V's in SMD. Atoms are numbered by their lines in that point's own structure, and angles are in degrees.", "free_energies": "A free energy adds to each method's energy the zero-point and thermal terms of a rigid rotor and harmonic oscillator, with Grimme's free-rotor entropy for soft modes, at 1 mol/L. Each state is the lowest arrangement that was found for it, with no symmetry number or entropy of conformers, so values are for one bond. Changes of conformer and of hydrogen bonds, the moves of protons away from an intermediate's centre or within the reactants' and products' complexes, and a metal's uptake of water are all taken to be fast.", "barriers_and_rates": "The barrier is the largest rise in free energy along the path, from the separate reactants, their complex, or any intermediate that is reached before that rise's top. B3LYP-D4, with estimated thermal terms, judges which minima off the path are so reached. But where such a minimum seemed deep enough to raise the barrier, and its way in lay within about 30 kJ/mol of that top, ωB97M-V at 25 °C settles it for all methods. Every method's barrier is along the path that is lowest by ωB97M-V, which needn't be its own lowest. Rates are Eyring's, with no tunnelling or recrossing. The continuum is that of pure water at 25 °C at every temperature, which is a rough stand-in for a hot or concentrated bath, and its own entropy is counted in the energy. Bringing molecules together costs a gas's entropy here, so a barrier from the separate reactants probably grows too fast with temperature, by roughly 15 kJ/mol in 100 K, and these rates give no reliable activation energy."}, "known_errors": "These calculations missed their check against measurements, in every method. On 31 measured rates of molecules in water, ωB97M-V's barriers are 13 kJ/mol (17%) off on average, which is over a hundredfold in rate. It orders 49 of 53 clearly different pairs of molecules' rates rightly, but its differences are about as far off as the measured ones are large. Against 19 etch rates of Si, Ge and their compounds, each taken as one site's barrier, it's 27 kJ/mol (30%) off, and orders only 16 of 21 clear pairs rightly, so it doesn't predict selectivities. Its 22 activation energies are 30 kJ/mol (51%) too low on average. No molecule tested an oxidation, fluoride's attack on Si, or any bond of Si or Ge but Si–O, and nothing tested HfO₂, ZrO₂, a low-k film or any III–V compound but AlN. For bonds of Ge, ωB97M-V rightly makes SiGe slower than Si in TMAH, but with a barrier 40 kJ/mol (46%) too high. That of Ge in H₂O₂ is 57 (83%) too high, which wrongly makes it slower than Si there, though it really etches far faster. Water's own path also runs in such a bath, so a barrier above water's doesn't mean that this etchant slows the step. In our own tests, three new searches in place of the one, with an earlier and less thorough way of following them up, moved 102 barriers by 4 kJ/mol (6%) on average, 13 of them by over 10, and by at most 26. Converging and vibrating the structures again in a triple-zeta basis on every atom moved 21 smaller cases' barriers by 1.2 kJ/mol (1.4%) on average, and by at most 4. The forces leave out the grid's response. Adding it, on a finer grid, moved 34 structures' free energies by 0.3 kJ/mol on average (0.4% of a typical barrier), and by at most 3.", "separate_reactants": {"about": "The zero of every level is the cluster alone at 1 mol/L, and the etchant together with its waters at 1 mol/L, each in the continuum.", "cluster": {"centre": "Ge2", "centre's_charge": 1.05, "centre's_neighbours": [{"atoms": "Ge2–Ge4", "group": "GeH₃, which leaves", "length_ang": 2.439, "bond_order": 0.94, "charge": 0.25}, {"atoms": "Ge2–O1", "group": "OH", "length_ang": 1.823, "bond_order": 0.74, "charge": -0.89, "hydrogen_bonds_accepted": 0, "angle_from_the_leaving_atom": 111}, {"atoms": "Ge2–O3", "group": "OH", "length_ang": 1.823, "bond_order": 0.74, "charge": -0.89, "hydrogen_bonds_accepted": 0, "angle_from_the_leaving_atom": 111}, {"atoms": "Ge2–H6", "group": "H", "length_ang": 1.534, "bond_order": 0.93, "charge": -0.1, "angle_from_the_leaving_atom": 121}], "highest_filled_eV": -9.793, "lowest_empty_eV": 1.009}, "etchant_with_its_waters": {"molecules": "NH₃ + 4 H₂O", "highest_filled_eV": -10.638, "imaginary_modes_counted_as_real_per_cm": ["34i"]}}, "mechanism": "associative: the centre takes a new group, and the bond breaks afterwards", "lowest_path_found": [{"point": "the reactants' complex", "molecules": "Ge₂H₆O₂ + NH₃ + 4 H₂O", "free_energy_at_25_C_kJ_per_mol": {"ωB97M-V": 21.0, "PBE0-D3(BJ)": 15.1, "r²SCAN-D4": 12.6, "LC-ωPBE-D3(BJ)": 20.7, "ωB97M-V in C-PCM": 16.4}, "energy_without_thermal_terms_by_ωB97M-V_kJ_per_mol": -44.8, "centre": "Ge2", "centre's_charge": 1.03, "centre's_neighbours": [{"atoms": "Ge2–Ge4", "group": "GeH₃, which leaves", "length_ang": 2.439, "bond_order": 0.94, "charge": 0.25}, {"atoms": "Ge2–O1", "group": "OH", "length_ang": 1.812, "bond_order": 0.77, "charge": -0.88, "hydrogen_bonds_accepted": 1, "angle_from_the_leaving_atom": 110}, {"atoms": "Ge2–O3", "group": "OH", "length_ang": 1.824, "bond_order": 0.73, "charge": -0.86, "hydrogen_bonds_accepted": 1, "angle_from_the_leaving_atom": 110}, {"atoms": "Ge2–H11", "group": "H", "length_ang": 1.536, "bond_order": 0.93, "charge": -0.1, "angle_from_the_leaving_atom": 120}]}, {"point": "saddle 1", "what": "Between the two ends of its descents, Ge2–O8 forms and H23 moves from O8 to N6.", "unstable_mode_per_cm": "909i", "that_mode_mostly_changes": ["O8–H23", "N6–H23"], "free_energy_at_25_C_kJ_per_mol": {"ωB97M-V": 55.8, "PBE0-D3(BJ)": 53.6, "r²SCAN-D4": 43.9, "LC-ωPBE-D3(BJ)": 55.4, "ωB97M-V in C-PCM": 57.6}, "energy_without_thermal_terms_by_ωB97M-V_kJ_per_mol": -3.8, "note": "By ωB97M-V, with the thermal terms, it lies under a neighbouring minimum, and so is no barrier from that side.", "centre": "Ge2", "centre's_charge": 1.02, "centre's_neighbours": [{"atoms": "Ge2–Ge4", "group": "GeH₃, which leaves", "length_ang": 2.437, "bond_order": 0.94, "charge": 0.25}, {"atoms": "Ge2–O1", "group": "OH", "length_ang": 1.865, "bond_order": 0.64, "charge": -0.81, "hydrogen_bonds_accepted": 2, "angle_from_the_leaving_atom": 120}, {"atoms": "Ge2–O3", "group": "OH", "length_ang": 1.935, "bond_order": 0.56, "charge": -0.9, "hydrogen_bonds_accepted": 1, "angle_from_the_leaving_atom": 94}, {"atoms": "Ge2–O8", "group": "OH", "length_ang": 2.133, "bond_order": 0.36, "charge": -0.82, "hydrogen_bonds_accepted": 1, "angle_from_the_leaving_atom": 86}, {"atoms": "Ge2–H11", "group": "H", "length_ang": 1.54, "bond_order": 0.9, "charge": -0.12, "angle_from_the_leaving_atom": 126}], "other_changing_bonds": [{"atoms": "N6–H23", "length_ang": 1.273, "bond_order": 0.46}, {"atoms": "O8–H23", "length_ang": 1.235, "bond_order": 0.41}]}, {"point": "intermediate 1", "what": "an adduct", "molecules": "Ge₂H₇O₃⁻ + NH₄⁺ + 3 H₂O", "free_energy_at_25_C_kJ_per_mol": {"ωB97M-V": 55.9, "PBE0-D3(BJ)": 52.1, "r²SCAN-D4": 44.1, "LC-ωPBE-D3(BJ)": 56.1, "ωB97M-V in C-PCM": 50.9}, "energy_without_thermal_terms_by_ωB97M-V_kJ_per_mol": -17.2, "centre": "Ge2", "centre's_charge": 1.04, "centre's_neighbours": [{"atoms": "Ge2–Ge4", "group": "GeH₃, which leaves", "length_ang": 2.441, "bond_order": 0.92, "charge": 0.21}, {"atoms": "Ge2–O1", "group": "OH", "length_ang": 1.86, "bond_order": 0.66, "charge": -0.85, "hydrogen_bonds_accepted": 1, "angle_from_the_leaving_atom": 121}, {"atoms": "Ge2–O3", "group": "OH", "length_ang": 1.983, "bond_order": 0.5, "charge": -0.91, "hydrogen_bonds_accepted": 1, "angle_from_the_leaving_atom": 89}, {"atoms": "Ge2–O5", "group": "OH", "length_ang": 2.011, "bond_order": 0.48, "charge": -0.91, "hydrogen_bonds_accepted": 1, "angle_from_the_leaving_atom": 90}, {"atoms": "Ge2–H11", "group": "H", "length_ang": 1.547, "bond_order": 0.89, "charge": -0.14, "angle_from_the_leaving_atom": 126}]}, {"point": "saddle 2", "what": "Between the two ends of its descents, Ge2–Ge4 breaks.", "unstable_mode_per_cm": "56i", "that_mode_mostly_changes": ["Ge2–Ge4"], "free_energy_at_25_C_kJ_per_mol": {"ωB97M-V": 99.1, "PBE0-D3(BJ)": 96.8, "r²SCAN-D4": 92.7, "LC-ωPBE-D3(BJ)": 114.1, "ωB97M-V in C-PCM": 90.0}, "energy_without_thermal_terms_by_ωB97M-V_kJ_per_mol": 34.4, "centre": "Ge2", "centre's_charge": 1.44, "centre's_neighbours": [{"atoms": "Ge2–Ge4", "group": "GeH₃, which leaves", "length_ang": 3.385, "bond_order": 0.17, "charge": -0.38}, {"atoms": "Ge2–O1", "group": "OH", "length_ang": 1.806, "bond_order": 0.72, "charge": -0.84, "hydrogen_bonds_accepted": 1, "angle_from_the_leaving_atom": 79}, {"atoms": "Ge2–O3", "group": "OH", "length_ang": 1.816, "bond_order": 0.71, "charge": -0.84, "hydrogen_bonds_accepted": 1, "angle_from_the_leaving_atom": 173}, {"atoms": "Ge2–O7", "group": "OH", "length_ang": 1.802, "bond_order": 0.73, "charge": -0.84, "hydrogen_bonds_accepted": 1, "angle_from_the_leaving_atom": 77}, {"atoms": "Ge2–H11", "group": "H", "length_ang": 1.523, "bond_order": 0.88, "charge": -0.09, "angle_from_the_leaving_atom": 78}]}, {"point": "intermediate 2", "what": "an intermediate with the bond broken and a new group on the centre", "molecules": "GeH₄O₃ + GeH₃⁻ + NH₄⁺ + 3 H₂O", "free_energy_at_25_C_kJ_per_mol": {"ωB97M-V": 89.3, "PBE0-D3(BJ)": 85.6, "r²SCAN-D4": 80.1, "LC-ωPBE-D3(BJ)": 104.4, "ωB97M-V in C-PCM": 86.5}, "energy_without_thermal_terms_by_ωB97M-V_kJ_per_mol": 21.9, "centre": "Ge2", "centre's_charge": 1.49, "centre's_neighbours": [{"atoms": "Ge2–Ge4", "group": "GeH₃, which leaves", "length_ang": 4.325, "bond_order": 0, "charge": -0.38}, {"atoms": "Ge2–O1", "group": "OH", "length_ang": 1.781, "bond_order": 0.8, "charge": -0.9, "hydrogen_bonds_accepted": 0, "angle_from_the_leaving_atom": 74}, {"atoms": "Ge2–O3", "group": "OH", "length_ang": 1.808, "bond_order": 0.72, "charge": -0.85, "hydrogen_bonds_accepted": 1, "angle_from_the_leaving_atom": 138}, {"atoms": "Ge2–O7", "group": "OH", "length_ang": 1.788, "bond_order": 0.76, "charge": -0.86, "hydrogen_bonds_accepted": 1, "angle_from_the_leaving_atom": 45}, {"atoms": "Ge2–H11", "group": "H", "length_ang": 1.524, "bond_order": 0.89, "charge": -0.1, "angle_from_the_leaving_atom": 104}]}, {"point": "saddle 3", "what": "Between the two ends of its descents, H26 moves from O9 to Ge4.", "unstable_mode_per_cm": "1357i", "that_mode_mostly_changes": ["O9–H26", "Ge4–H26"], "free_energy_at_25_C_kJ_per_mol": {"ωB97M-V": 107.7, "PBE0-D3(BJ)": 98.8, "r²SCAN-D4": 84.2, "LC-ωPBE-D3(BJ)": 113.1, "ωB97M-V in C-PCM": 98.5}, "energy_without_thermal_terms_by_ωB97M-V_kJ_per_mol": 56.0, "centre": "Ge2", "centre's_charge": 1.46, "centre's_neighbours": [{"atoms": "Ge2–Ge4", "group": "GeH₃, which leaves", "length_ang": 4.193, "bond_order": 0, "charge": -0.1}, {"atoms": "Ge2–O1", "group": "OH", "length_ang": 1.822, "bond_order": 0.69, "charge": -0.87, "hydrogen_bonds_accepted": 1, "angle_from_the_leaving_atom": 119}, {"atoms": "Ge2–O3", "group": "OH", "length_ang": 1.796, "bond_order": 0.77, "charge": -0.9, "hydrogen_bonds_accepted": 0, "angle_from_the_leaving_atom": 129}, {"atoms": "Ge2–O9", "group": "OH", "length_ang": 1.76, "bond_order": 0.85, "charge": -0.9, "hydrogen_bonds_accepted": 2, "angle_from_the_leaving_atom": 41}, {"atoms": "Ge2–H11", "group": "H", "length_ang": 1.527, "bond_order": 0.89, "charge": -0.11, "angle_from_the_leaving_atom": 75}], "other_changing_bonds": [{"atoms": "Ge4–H26", "length_ang": 1.82, "bond_order": 0.58}, {"atoms": "O9–H26", "length_ang": 1.272, "bond_order": 0.36}]}, {"point": "the products' complex", "molecules": "GeH₄O₃ + GeH₄ + NH₃ + 3 H₂O", "free_energy_at_25_C_kJ_per_mol": {"ωB97M-V": 11.4, "PBE0-D3(BJ)": 18.5, "r²SCAN-D4": 7.0, "LC-ωPBE-D3(BJ)": 11.7, "ωB97M-V in C-PCM": 10.5}, "energy_without_thermal_terms_by_ωB97M-V_kJ_per_mol": -40.6, "centre": "Ge2", "centre's_charge": 1.48, "centre's_neighbours": [{"atoms": "Ge2–Ge4", "group": "GeH₄, which leaves", "length_ang": 4.245, "bond_order": 0, "charge": 0.38}, {"atoms": "Ge2–O1", "group": "OH", "length_ang": 1.813, "bond_order": 0.71, "charge": -0.85, "hydrogen_bonds_accepted": 1}, {"atoms": "Ge2–O3", "group": "OH", "length_ang": 1.781, "bond_order": 0.8, "charge": -0.9, "hydrogen_bonds_accepted": 0}, {"atoms": "Ge2–O9", "group": "OH", "length_ang": 1.777, "bond_order": 0.79, "charge": -0.88, "hydrogen_bonds_accepted": 1}, {"atoms": "Ge2–H11", "group": "H", "length_ang": 1.524, "bond_order": 0.89, "charge": -0.1}]}], "barrier": {"at_25_C_kJ_per_mol": {"ωB97M-V": 107.7, "PBE0-D3(BJ)": 98.8, "r²SCAN-D4": 92.7, "LC-ωPBE-D3(BJ)": 114.1, "ωB97M-V in C-PCM": 98.5}, "range_over_the_methods_kJ_per_mol": 21.4, "that_range_as_percent_of_ωB97M-V's_barrier": 20, "by_ωB97M-V_it_runs": "from the separate reactants to saddle 3", "its_parts_by_ωB97M-V_kJ_per_mol": {"energy_in_a_vacuum": 55.7, "the_continuum": 0.2, "zero_point_energy": -3.8, "thermal_enthalpy": -2.5, "minus_T_times_entropy": 58.0}, "the_same_rise_by_the_structures'_B3LYP-D4_kJ_per_mol": 104.5}, "rates": [{"celsius": 25, "barrier_by_ωB97M-V_kJ_per_mol": 107.7, "log10_of_the_rate_per_second_with_1_mol_per_L_of_etchant": {"ωB97M-V": -6.1, "PBE0-D3(BJ)": -4.5, "r²SCAN-D4": -3.4, "LC-ωPBE-D3(BJ)": -7.2, "ωB97M-V in C-PCM": -4.5}, "log10_of_the_dilute_rate_constant_from_the_separate_reactants_by_ωB97M-V_L_per_mol_s": -6.1}, {"celsius": 80, "barrier_by_ωB97M-V_kJ_per_mol": 118.7, "log10_of_the_rate_per_second_with_1_mol_per_L_of_etchant": {"ωB97M-V": -4.7, "PBE0-D3(BJ)": -3.4, "r²SCAN-D4": -2.5, "LC-ωPBE-D3(BJ)": -5.6, "ωB97M-V in C-PCM": -3.3}}], "net_reaction": {"about": "That bond's reaction with the neutral reagent, between separate molecules in the continuum with no explicit water, each at 1 mol/L but for water, which is pure. Against eight measured equilibria, ωB97M-V's net reactions are 28 kJ/mol (109%) too favourable for the four in which HF replaces a borate's OH, and 6 (47%) off on average for the rest.", "smiles": "O + [OH][GeH]([OH])[GeH3] >> [GeH4] + [OH][GeH]([OH])[OH]", "free_energy_at_25_C_kJ_per_mol": {"ωB97M-V": -21.0, "PBE0-D3(BJ)": -9.7, "r²SCAN-D4": -20.6, "LC-ωPBE-D3(BJ)": -18.1, "CCSD(T)": -17.3, "ωB97M-V in C-PCM": -26.0}, "energy_without_thermal_terms_by_ωB97M-V_kJ_per_mol": -4.1}, "other_saddles_or_held_points": {"about": "These are the structures' own B3LYP-D4 energies, with no thermal terms, above the reactants' complex. None is on the paths above.", "list": [{"between": ["the reactants' complex", "an adduct"], "is_a_saddle": true, "energy_kJ_per_mol": 25.9, "changing_bonds_ang": ["Ge–N 3.00"]}]}, "starts_in_the_search": 9399, "series": ["Ge–GeH₃, with H or OH on the centre, in which what changes is the number of OH groups on the centre", "GeH(OH)₂–GeH₃ with each etchant"], "structures_ang": {"the separate cluster": ["O -1.047 -1.792 -0.688", "Ge -0.960 -0.060 -0.128", "O -1.459 -0.061 1.626", "Ge 1.295 0.834 -0.391", "H -0.234 -2.281 -0.481", "H -2.161 0.590 -0.828", "H -0.713 -0.266 2.212", "H 1.329 2.286 0.114", "H 2.259 -0.032 0.440", "H 1.692 0.783 -1.876"], "the reactants' complex": ["O -1.446 -0.851 0.377", "Ge -0.015 -1.945 0.178", "O 1.443 -1.026 0.775", "Ge 0.279 -2.535 -2.171", "O 1.294 0.047 3.264", "N -1.674 0.751 -1.801", "O 1.747 1.201 -0.784", "O 0.007 2.863 0.513", "O -1.098 1.100 2.275", "H -1.558 -0.258 -0.440", "H -0.192 -3.050 1.230", "H 1.623 -0.238 0.201", "H 0.686 -1.278 -2.959", "H -1.044 -3.089 -2.731", "H 1.380 -3.602 -2.300", "H 1.391 -0.407 2.386", "H 1.186 -0.669 3.908", "H -0.738 1.055 -2.078", "H -2.221 1.596 -1.626", "H -2.089 0.293 -2.616", "H 2.622 1.614 -0.743", "H 1.135 1.845 -0.343", "H -0.705 3.170 -0.068", "H -0.436 2.260 1.168", "H -1.279 0.372 1.629", "H -0.299 0.782 2.755"], "saddle 1": ["O 0.528 -1.283 -0.157", "Ge -0.964 -0.967 0.918", "O -0.006 -1.534 2.501", "Ge -1.396 1.271 1.779", "O 2.178 0.160 2.593", "N -0.476 1.541 -1.997", "O 2.006 1.005 -0.223", "O -1.826 -0.268 -0.903", "O 0.380 -1.969 -2.805", "H 1.155 -1.838 0.334", "H -1.968 -2.133 0.871", "H 0.204 -2.480 2.477", "H -0.658 2.324 0.931", "H -2.909 1.562 1.696", "H -0.947 1.405 3.246", "H 2.193 0.516 1.683", "H 1.424 -0.480 2.590", "H -0.315 1.362 -2.991", "H 0.437 1.587 -1.525", "H -0.929 2.454 -1.911", "H 1.503 0.153 -0.279", "H 2.836 0.839 -0.693", "H -1.173 0.618 -1.462", "H -1.892 -0.996 -1.542", "H 0.415 -1.707 -1.853", "H 0.198 -1.144 -3.278"], "intermediate 1": ["O -0.182 1.798 -0.822", "Ge 1.417 0.851 -0.903", "O 0.793 0.066 -2.613", "Ge 1.585 -1.401 0.023", "O 1.927 1.633 0.878", "N -1.665 -0.738 1.853", "O 0.113 1.219 2.733", "O -1.346 -1.484 -2.718", "O -2.332 0.136 -0.694", "H -0.182 2.321 -0.006", "H 2.553 1.629 -1.607", "H 0.768 0.732 -3.317", "H 1.731 -1.399 1.559", "H 2.819 -2.119 -0.567", "H 0.346 -2.248 -0.334", "H 2.150 2.572 0.789", "H -1.224 -1.663 1.833", "H -0.977 -0.028 2.216", "H -1.962 -0.469 0.876", "H -2.483 -0.775 2.468", "H 0.830 1.393 2.042", "H 0.590 0.975 3.540", "H -0.514 -0.917 -2.700", "H -1.063 -2.348 -2.381", "H -1.589 0.790 -0.760", "H -2.104 -0.527 -1.388"], "saddle 2": ["O -0.261 1.484 -1.086", "Ge -1.661 0.364 -0.863", "O -2.221 0.878 0.786", "Ge -0.334 -0.847 -3.732", "O 1.504 1.863 1.028", "N 0.533 -1.501 1.875", "O -1.158 -1.299 -0.388", "O -0.452 0.993 2.844", "O 3.009 -0.414 0.992", "H 0.520 -2.395 2.374", "H -2.821 0.532 -1.835", "H -2.837 1.627 0.751", "H 0.519 -2.121 -4.181", "H 0.514 0.200 -4.591", "H -1.484 -1.038 -4.822", "H 0.909 1.665 1.784", "H 0.913 1.763 0.247", "H 1.501 -1.265 1.563", "H 0.193 -0.735 2.488", "H 0.196 1.259 -1.916", "H -0.758 -1.702 -1.184", "H -0.093 -1.536 1.041", "H -0.828 1.388 3.645", "H -1.171 1.008 2.162", "H 2.542 0.462 0.946", "H 3.228 -0.632 0.073"], "intermediate 2": ["O -0.823 -0.109 2.183", "Ge -1.506 -1.411 1.178", "O -0.313 -2.757 1.008", "Ge -2.532 2.279 -0.831", "O 1.267 2.133 -0.926", "N 0.827 -0.517 -1.874", "O -1.624 -0.904 -0.533", "O 1.698 0.627 1.352", "O 2.169 -1.839 0.290", "H 1.515 -1.078 -1.342", "H -2.815 -1.868 1.811", "H -0.311 -3.346 1.781", "H -3.340 3.109 0.273", "H -1.253 3.254 -0.781", "H -3.196 3.034 -2.075", "H 1.442 1.719 -0.049", "H 0.370 2.512 -0.850", "H 1.021 0.496 -1.706", "H 0.874 -0.737 -2.872", "H 0.074 0.187 1.886", "H -1.987 0.033 -0.625", "H -0.120 -0.730 -1.488", "H 2.296 0.888 2.068", "H 2.023 -0.251 1.029", "H 2.901 -2.437 0.501", "H 1.343 -2.288 0.593"], "saddle 3": ["O 2.369 0.422 0.763", "Ge 1.393 -1.087 0.457", "O 1.697 -1.572 -1.245", "Ge -1.886 -1.954 2.922", "O -1.789 -0.351 -1.525", "N 1.221 2.353 -0.977", "O 0.457 0.354 -2.857", "O -0.901 2.060 0.871", "O -0.272 -0.562 0.683", "H 3.325 0.250 0.743", "H 1.866 -2.237 1.343", "H 1.327 -0.919 -1.885", "H -1.276 -1.958 4.374", "H -2.211 -3.486 2.756", "H -3.328 -1.401 3.231", "H -2.126 -1.227 -1.764", "H -1.258 -0.494 -0.692", "H 1.879 1.795 -0.395", "H 0.978 1.788 -1.817", "H 0.362 2.486 -0.401", "H 0.409 0.313 -3.824", "H -0.444 0.107 -2.519", "H -1.815 2.128 0.555", "H -0.691 1.087 0.842", "H 1.632 3.251 -1.246", "H -0.917 -1.150 1.608"], "the products' complex": ["O 2.644 0.959 -1.091", "Ge 1.680 -0.119 0.003", "O 1.119 -1.510 -0.959", "Ge -1.603 -2.193 1.718", "O -2.022 0.670 -0.939", "N -0.182 1.195 3.018", "O -0.529 -0.569 -2.931", "O 1.300 1.461 -3.466", "O 0.317 0.945 0.412", "H 3.499 0.567 -1.332", "H 2.489 -0.624 1.191", "H 0.520 -1.229 -1.702", "H -2.377 -0.866 1.787", "H -2.250 -3.208 2.679", "H -1.660 -2.744 0.283", "H -1.194 0.770 -0.402", "H -2.563 0.042 -0.437", "H 0.148 1.036 1.424", "H 0.218 0.420 3.553", "H 0.173 2.058 3.436", "H 0.055 0.174 -3.210", "H -1.167 -0.151 -2.307", "H 1.804 1.354 -2.624", "H 0.913 2.348 -3.416", "H -1.191 1.176 3.185", "H -0.140 -1.961 2.126"]}, "run_times": ["search by a learned potential (OrbMol-v2) plus a model of solvation (26 atoms): 1,015 s on 32 vCPUs (AMD EPYC).", "convergence of saddles, with the descents to their ends, by B3LYP-D4 in C-PCM water, in PySCF, 5 runs (26 atoms): 110 to 1,385 s each on 8 vCPUs (AMD EPYC, Intel Xeon).", "relaxation of the lowest candidates by B3LYP-D4 in C-PCM water, in PySCF, 4 runs (26 atoms): 393 to 742 s each on 8 vCPUs (AMD EPYC, Intel Xeon).", "vibrations by B3LYP-D4 in C-PCM water, in PySCF, 7 runs (26 atoms): 742 to 1,191 s each on 16 vCPUs (AMD EPYC, Intel Xeon).", "search by a learned potential (OrbMol-v2) plus a model of solvation, 4 runs (3 to 10 atoms): 10 to 240 s each on 4 vCPUs (AMD EPYC).", "relaxation of the lowest candidates by B3LYP-D4 in C-PCM water, in PySCF, 5 runs (3 to 16 atoms): 17 to 159 s each on 4 vCPUs (AMD EPYC).", "vibrations by B3LYP-D4 in C-PCM water, in PySCF, 5 runs (3 to 16 atoms): 7 to 267 s each on 4 vCPUs (AMD EPYC).", "search by a learned potential (OrbMol-v2) plus a model of solvation (16 atoms): 433 s on 16 vCPUs (AMD EPYC).", "def2-TZVPD single points in PySCF, in four functionals in SMD water, and in ωB97M-V also in C-PCM and a vacuum, 12 runs (3 to 26 atoms): 18 to 1,017 s each on 4 vCPUs (AMD EPYC, Intel Xeon)."]}